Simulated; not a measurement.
{"film": "amorphous Ga–Zn oxide (Ga:Zn = 1:5)", "defect": "one added H", "method": "Plane-wave PAW DFT in VASP 6.6.1, with the potentials In_d, Ga_d_GW, Zn, O and H, at 450 eV, in a periodic amorphous cell of about 72 metal atoms, made self-consistent at the one k-point (¼, ¼, ¼). Each run begins with a rough one in PBEsol, which in a charged cell gives a BRMIX warning, as it starts from neutral atoms. Every run is a single point at a structure that r²SCAN relaxed in our DFT code, in a cell that a learned potential had quenched. A defect's structure is a minimum from a search about one site. It needn't be the lowest there, nor its charge the stable one. The cell has one defect for about 100 O, and a uniform background cancels any charge. Its O are matched to the perfect film's by the least movement, which also names any vacant site, and a distance from the defect is from the nearest of that site and its H. r²SCAN and LAK are meta-GGAs, and HSE06 is a screened hybrid. A quadrupole coupling, as NMR sees it, is C_Q = eQV_zz/h, where V_zz is the largest principal value in size of the electric field gradient at the nucleus, with the atoms at rest and no spin. η is that tensor's asymmetry, from 0 to 1, and near 1 the sign of C_Q means little. Q is 2.85783 for ²H, −25.58 for ¹⁷O, 772 for ¹¹⁵In, 107 for ⁷¹Ga and 122 for ⁶⁷Zn, in mb (Pyykkö, Mol. Phys. 116, 1328, 2018), the last good to 8%. The cores are frozen, so their polarisation is left out. The atoms described are any H, any hydroxyl's O, the nearest metal to any H on metal and, where electrons are trapped, the nearby metal or pair of metals whose spheres gain most s electrons in r²SCAN. Beside an H, those must also match the metals that hold the electrons in our DFT code. If that leaves no O or no metal, the most changed one is added, which is that within 4 Å whose 1s level the defect moves most, up or down. In, Ga and Zn count as bonded to O within 2.65, 2.35 and 2.5 Å, and to H within 2.45, 2.2 and 2.25, and H to O within 1.3.", "film's_making": "The film is modelled by 7 cubic, periodic and stoichiometric cells of 150 atoms, with no surface and no hydrogen of their own. A learned potential cooled each from a melt, at 30 K/ps from 1,900 to 700 K, at no pressure. Most compositions were cooled more slowly, but those like this one then tend to crystallise. 1 more of this film's cells was dropped for beginning to crystallise. r²SCAN relaxed the cells to zero pressure, though a cube keeps a shear stress of about 1 GPa, and aged them: it put a vacancy (neutral, and +2) or a proton at each O, or a hydride beside each metal atom, relaxed, undid that and relaxed again, and kept any form that was over 0.04 eV lower with no O–O or metal–metal bond. A wider search can still find lower ones. A sputtered or ALD film isn't made so, and its structure may differ.", "known_errors": "Against PySCF's r²SCAN with all electrons in 11 small molecules, the gradients at In, Ga and Zn were on average 10 to 12% too small with the usual potentials, and 2 to 4% with semicore ones, which free the next s and p shells. With either they were about 4% too small at O, and 3% too large at H. In four cells of amorphous InGaZnO₄, semicore potentials raised In's by 10%, Ga's by 9% and Zn's by 4%. No value here is corrected for that. In five defects' cells with the usual potentials, a cutoff of 600 eV or four k-points moved an element's in r²SCAN by under 1% on average. No larger cell was tried, and no second code has repeated a film.", "lab_check": "Against seven measured couplings of Zn, Ga and O in crystalline oxides and hydroxides, r²SCAN's median miss was 20%, which misses our bar of 15%, LAK's 20% and HSE06's 18%. r²SCAN's were 20 to 26% too small at three Ga, 43% at the one Zn, and up to 17% too large at three O. With semicore potentials, which we tried afterwards, its median miss was 18%. We found none at In or H, or in a film.", "series": "Quadrupole couplings: added H atoms in amorphous Ga–Zn oxide (Ga:Zn = 1:5)", "cell": {"name": "cell 4, site 143", "atoms_with_no_defect": "Ga12 Zn60 O78", "side_Å": 12.46, "film's_density_g/cm³": 5.27}, "charge": "+1", "hydrogen_is": "a hydroxyl", "atoms_within_4_Å_of_the_defect_or_described_below,_by_their_numbers_in_this_cell,_xyz_in_Å": "H 150: 0.00 0.00 0.00; O 134: 0.22 -0.86 0.39; O 138: -0.79 1.99 0.50; Zn 27: 0.58 1.97 -0.98; Zn 62: -1.51 -1.30 1.45; Zn 19: 1.89 -0.67 1.51; Zn 66: 0.69 -2.29 -0.96; O 136: -0.33 1.10 -2.44; Zn 58: -0.10 1.54 2.27; O 88: 2.35 1.35 -0.61; O 143: -2.83 -0.84 0.18; Zn 45: -2.63 1.22 0.61; O 105: -1.31 0.13 2.84; O 120: 1.83 1.07 2.32; O 137: -0.96 -2.35 -1.91; Zn 36: -0.56 -0.77 -3.14; Zn 41: 3.26 -0.34 -1.23; Zn 53: -2.73 -1.60 -1.64; O 82: 2.43 -2.00 -1.83; Zn 44: -2.29 1.41 -2.46; O 101: 3.52 -1.13 0.55; O 99: -0.91 -2.64 2.61; O 80: 1.36 -3.58 0.32; Zn 71: 3.29 1.73 1.18; O 104: 1.79 -1.99 2.89", "nuclei": [{"nucleus": "²H of atom 150", "is": "a hydroxyl's H", "neighbours_(and_how_many_O_each_metal_has)": "nearest O at 0.968 and 2.20 Å; its O has Zn at 2.01 Å (4 O), Zn at 2.03 Å (4 O), Zn at 2.07 Å (4 O)", "C_Q_MHz": {"r²SCAN": 0.292, "LAK": 0.292, "HSE06": 0.294}, "η": {"r²SCAN": 0.02, "LAK": 0.02, "HSE06": 0.02}}, {"nucleus": "¹⁷O of atom 134", "is": "a hydroxyl's O", "neighbours_(and_how_many_O_each_metal_has)": "Zn at 2.01 Å (4 O), Zn at 2.03 Å (4 O), Zn at 2.07 Å (4 O); H at 0.968 Å", "from_the_defect_Å": 0.97, "in_the_perfect_film": "Zn at 1.95 Å (4 O), Zn at 1.95 Å (4 O), Zn at 1.96 Å (4 O), Zn at 2.05 Å (4 O)", "moved_from_there_Å": 0.22, "in_the_perfect_film_in_r²SCAN": {"C_Q_MHz": -0.64, "η": 0.54}, "C_Q_MHz": {"r²SCAN": -6.21, "LAK": -6.56, "HSE06": -6.27}, "η": {"r²SCAN": 0.12, "LAK": 0.11, "HSE06": 0.12}}, {"nucleus": "⁶⁷Zn of atom 27", "is": "the most changed metal within 4 Å", "neighbours": "O at 1.91, 1.93, 2.01 and 2.01 Å; nearest metal Zn at 2.77 Å", "from_the_defect_Å": 2.27, "in_the_perfect_film": "O at 1.93, 1.95, 1.97 and 2.05 Å; nearest metal Zn at 3.00 Å", "moved_from_there_Å": 0.9, "in_the_perfect_film_in_r²SCAN": {"C_Q_MHz": 16.0, "η": 0.7}, "C_Q_MHz": {"r²SCAN": 14.7, "LAK": 14.9, "HSE06": 15.1}, "η": {"r²SCAN": 0.73, "LAK": 0.73, "HSE06": 0.74}}], "other_atoms_within_4_Å": {"columns": "the atom (and its neighbours), its distance from the defect in Å, C_Q in MHz in the perfect film in r²SCAN, the same here in r²SCAN, LAK and HSE06, and η here in r²SCAN", "rows": ["O 138 (Zn4) 2.20 1.22 -1.65 -1.56 -1.70 0.76", "Zn 62 (4 O) 2.46 16.0 -26.4 -26.6 -27.9 0.48", "Zn 19 (4 O) 2.51 -8.5 11.3 11.5 11.7 0.65", "Zn 66 (4 O) 2.57 -11.8 -19.5 -19.9 -20.4 0.81", "O 136 (Zn4) 2.70 1.17 -1.09 -1.03 -1.14 0.75", "Zn 58 (4 O) 2.75 23.5 23.7 24.2 24.0 0.22", "O 88 (Zn4) 2.78 1.85 2.59 2.46 2.66 0.84", "O 143 (Zn4) 2.95 -2.86 -2.67 -2.49 -2.77 0.48", "Zn 45 (4 O) 2.96 11.5 12.4 12.6 12.6 0.72", "O 105 (Zn4) 3.13 -1.60 -1.29 -1.21 -1.35 0.45", "O 120 (Zn4) 3.15 -1.71 -1.58 -1.42 -1.68 0.35", "O 137 (Zn4) 3.18 1.99 2.23 2.05 2.31 0.47", "Zn 36 (4 O) 3.28 23.9 24.2 24.5 24.5 0.73", "Zn 41 (4 O) 3.50 -21.9 -21.4 -21.6 -22.5 0.87", "Zn 53 (4 O) 3.57 15.9 15.4 15.8 15.7 0.43", "O 82 (Zn4) 3.64 -1.54 -1.54 -1.42 -1.62 0.67", "Zn 44 (4 O) 3.64 -17.1 -16.0 -16.3 -16.7 0.95", "O 101 (Zn4) 3.74 1.59 1.64 1.63 1.64 0.38", "O 99 (Zn4) 3.82 -2.28 -1.96 1.81 -2.04 0.97", "O 80 (Zn4) 3.84 -1.85 -1.91 -1.82 -1.96 0.70", "Zn 71 (4 O) 3.90 23.2 23.3 23.8 23.6 0.89", "O 104 (GaZn3) 3.93 3.43 3.37 3.24 3.45 0.79"]}, "run_times": ["r²SCAN ground state, with core levels and field gradients, in VASP, 2 runs (150 to 151 atoms): 375 to 489 s each on 16 vCPUs (AMD EPYC, Intel Xeon).", "LAK ground state, with core levels and field gradients, in VASP (151 atoms): 460 s on 16 vCPUs (AMD EPYC).", "HSE06 ground state, with core levels and field gradients, in VASP (151 atoms): 3,314 s on 16 vCPUs (Intel Xeon)."]}